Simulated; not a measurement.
{"formula": "BaY2O4", "space_group": "Pnma", "property": "shifts of the vibrations at Γ with pressure", "method": {"name": "harmonic modes at Γ, from force constants by perturbation theory in r²SCAN, in cells with 2% less and more volume, with the shape and atoms relaxed", "program": "The DFT code, with our own scripts for the modes and their slopes", "known_error": "In our tests on 14 insulators without moments, half of 62 measured slopes, all under 10 cm⁻¹ per GPa, were met within 0.4, and nine in ten within 1.1."}, "notes": ["A Grüneisen parameter is −d ln ν/d ln V, and a slope is that times the frequency over the bulk modulus, both at zero pressure and 0 K.", "In our tests, two codes' Grüneisen parameters differed by up to 0.15 for lines above 170 cm⁻¹, and mostly by up to 0.4 for those from 90 to 150, and none under 90 was compared. For a line near 90 cm⁻¹ that pressure softens fast, they were −5.9 and −4.4.", "Polar modes are taken at their transverse frequencies.", "The remaining notes are on the crystal's structure and ground state.", "The gap in r²SCAN is typically 20 to 30% too narrow, by our tests."], "caution": "The crystal's structure or ground state is in some doubt; see the notes after the results.", "values": {"highest_mode_slope_cm-1_per_GPa": 5.5, "highest_mode_gruneisen_parameter": 1.18, "least_gruneisen_parameter_of_modes_from_50_cm-1": 0.58, "modes": [{"frequency_cm-1": 56, "symmetry": "Au", "allowed_in": "neither Raman nor infrared", "gruneisen_parameter": 2.9, "slope_cm-1_per_GPa": 1.3, "kinetic_energy_and_motion": "Ba 72%, Y 22%"}, {"frequency_cm-1": 63, "symmetry": "B1g", "allowed_in": "Raman", "gruneisen_parameter": 3.7, "slope_cm-1_per_GPa": 1.9, "kinetic_energy_and_motion": "Ba 96%"}, {"frequency_cm-1": 67, "symmetry": "B3g", "allowed_in": "Raman", "gruneisen_parameter": 3.1, "slope_cm-1_per_GPa": 1.7, "kinetic_energy_and_motion": "Ba 99%"}, {"frequency_cm-1": 76, "symmetry": "B1u", "allowed_in": "infrared", "gruneisen_parameter": 2.0, "slope_cm-1_per_GPa": 1.2, "kinetic_energy_and_motion": "Ba 59%, Y 33%"}, {"frequency_cm-1": 76, "symmetry": "B2u", "allowed_in": "infrared", "gruneisen_parameter": 3.5, "slope_cm-1_per_GPa": 2.2, "kinetic_energy_and_motion": "Ba 54%, Y 41%"}, {"frequency_cm-1": 80, "symmetry": "Ag", "allowed_in": "Raman", "gruneisen_parameter": 0.6, "slope_cm-1_per_GPa": 0.4, "kinetic_energy_and_motion": "Ba 50%, Y 41%"}, {"frequency_cm-1": 83, "symmetry": "B3u", "allowed_in": "infrared", "gruneisen_parameter": 1.0, "slope_cm-1_per_GPa": 0.7, "kinetic_energy_and_motion": "Ba 63%, Y 28%"}, {"frequency_cm-1": 83, "symmetry": "Au", "allowed_in": "neither Raman nor infrared", "gruneisen_parameter": 2.0, "slope_cm-1_per_GPa": 1.3, "kinetic_energy_and_motion": "Y 73%, Ba 16%"}, {"frequency_cm-1": 93, "symmetry": "Au", "allowed_in": "neither Raman nor infrared", "gruneisen_parameter": 1.5, "slope_cm-1_per_GPa": 1.1, "kinetic_energy_and_motion": "Y 78%"}, {"frequency_cm-1": 95, "symmetry": "Ag", "allowed_in": "Raman", "gruneisen_parameter": 1.9, "slope_cm-1_per_GPa": 1.5, "kinetic_energy_and_motion": "Ba 87%"}, {"frequency_cm-1": 96, "symmetry": "B3u", "allowed_in": "infrared", "gruneisen_parameter": 1.1, "slope_cm-1_per_GPa": 0.8, "kinetic_energy_and_motion": "Y 69%, O 26%"}, {"frequency_cm-1": 103, "symmetry": "B2g", "allowed_in": "Raman", "gruneisen_parameter": 1.1, "slope_cm-1_per_GPa": 0.9, "kinetic_energy_and_motion": "Ba 74%, Y 24%"}, {"frequency_cm-1": 104, "symmetry": "B1g", "allowed_in": "Raman", "gruneisen_parameter": 1.2, "slope_cm-1_per_GPa": 1.0, "kinetic_energy_and_motion": "Y 91%"}, {"frequency_cm-1": 109, "symmetry": "B2u", "allowed_in": "infrared", "gruneisen_parameter": 1.3, "slope_cm-1_per_GPa": 1.2, "kinetic_energy_and_motion": "Y 84%"}, {"frequency_cm-1": 111, "symmetry": "B2g", "allowed_in": "Raman", "gruneisen_parameter": 1.4, "slope_cm-1_per_GPa": 1.2, "kinetic_energy_and_motion": "Ba 76%, Y 22%"}, {"frequency_cm-1": 112, "symmetry": "B3g", "allowed_in": "Raman", "gruneisen_parameter": 1.2, "slope_cm-1_per_GPa": 1.1, "kinetic_energy_and_motion": "Y 94%"}, {"frequency_cm-1": 123, "symmetry": "B1u", "allowed_in": "infrared", "gruneisen_parameter": 0.9, "slope_cm-1_per_GPa": 0.9, "kinetic_energy_and_motion": "Y 75%, O 16%"}, {"frequency_cm-1": 126, "symmetry": "B3g", "allowed_in": "Raman", "gruneisen_parameter": 1.4, "slope_cm-1_per_GPa": 1.4, "kinetic_energy_and_motion": "Y 94%"}, {"frequency_cm-1": 129, "symmetry": "Ag", "allowed_in": "Raman", "gruneisen_parameter": 1.8, "slope_cm-1_per_GPa": 1.8, "kinetic_energy_and_motion": "Y 45%, Ba 43%"}, {"frequency_cm-1": 133, "symmetry": "B1g", "allowed_in": "Raman", "gruneisen_parameter": 1.3, "slope_cm-1_per_GPa": 1.4, "kinetic_energy_and_motion": "Y 92%"}, {"frequency_cm-1": 138, "symmetry": "B3u", "allowed_in": "infrared", "gruneisen_parameter": 2.5, "slope_cm-1_per_GPa": 2.8, "kinetic_energy_and_motion": "Y 46%, Ba 29%, O 25%"}, {"frequency_cm-1": 138, "symmetry": "B1u", "allowed_in": "infrared", "gruneisen_parameter": 2.7, "slope_cm-1_per_GPa": 3.1, "kinetic_energy_and_motion": "Ba 54%, Y 25%, O 21%"}, {"frequency_cm-1": 149, "symmetry": "B2g", "allowed_in": "Raman", "gruneisen_parameter": 2.1, "slope_cm-1_per_GPa": 2.5, "kinetic_energy_and_motion": "Y 55%, O 36%"}, {"frequency_cm-1": 158, "symmetry": "B3u", "allowed_in": "infrared", "gruneisen_parameter": 2.5, "slope_cm-1_per_GPa": 3.2, "kinetic_energy_and_motion": "Ba 50%, Y 29%, O 21%"}, {"frequency_cm-1": 168, "symmetry": "B1u", "allowed_in": "infrared", "gruneisen_parameter": 1.6, "slope_cm-1_per_GPa": 2.2, "kinetic_energy_and_motion": "Y 73%, O 19%"}, {"frequency_cm-1": 183, "symmetry": "B2g", "allowed_in": "Raman", "gruneisen_parameter": 1.23, "slope_cm-1_per_GPa": 1.8, "kinetic_energy_and_motion": "Y 60%, Ba 30%"}, {"frequency_cm-1": 191, "symmetry": "Ag", "allowed_in": "Raman", "gruneisen_parameter": 1.84, "slope_cm-1_per_GPa": 2.8, "kinetic_energy_and_motion": "Y 58%, O 40%"}, {"frequency_cm-1": 197, "symmetry": "B1u", "allowed_in": "infrared", "gruneisen_parameter": 2.01, "slope_cm-1_per_GPa": 3.2, "kinetic_energy_and_motion": "Y 42%, O 31%, Ba 27%"}, {"frequency_cm-1": 203, "symmetry": "Ag", "allowed_in": "Raman", "gruneisen_parameter": 1.9, "slope_cm-1_per_GPa": 3.1, "kinetic_energy_and_motion": "Y 48%, O 47%"}, {"frequency_cm-1": 204, "symmetry": "B2g", "allowed_in": "Raman", "gruneisen_parameter": 1.49, "slope_cm-1_per_GPa": 2.5, "kinetic_energy_and_motion": "Y 54%, O 45%"}, {"frequency_cm-1": 205, "symmetry": "B3u", "allowed_in": "infrared", "gruneisen_parameter": 1.27, "slope_cm-1_per_GPa": 2.1, "kinetic_energy_and_motion": "Y 63%, O 28%"}, {"frequency_cm-1": 215, "symmetry": "B1u", "allowed_in": "infrared", "gruneisen_parameter": 1.22, "slope_cm-1_per_GPa": 2.1, "kinetic_energy_and_motion": "O 85%"}, {"frequency_cm-1": 216, "symmetry": "Ag", "allowed_in": "Raman", "gruneisen_parameter": 1.07, "slope_cm-1_per_GPa": 1.9, "kinetic_energy_and_motion": "Y 68%, O 31%"}, {"frequency_cm-1": 222, "symmetry": "B2g", "allowed_in": "Raman", "gruneisen_parameter": 1.05, "slope_cm-1_per_GPa": 1.9, "kinetic_energy_and_motion": "Y 49%, O 44%"}, {"frequency_cm-1": 243, "symmetry": "B3u", "allowed_in": "infrared", "gruneisen_parameter": 1.09, "slope_cm-1_per_GPa": 2.1, "kinetic_energy_and_motion": "O 72%, Y 23%"}, {"frequency_cm-1": 247, "symmetry": "B2g", "allowed_in": "Raman", "gruneisen_parameter": 0.97, "slope_cm-1_per_GPa": 1.9, "kinetic_energy_and_motion": "Y 88%"}, {"frequency_cm-1": 259, "symmetry": "B3u", "allowed_in": "infrared", "gruneisen_parameter": 1.51, "slope_cm-1_per_GPa": 3.2, "kinetic_energy_and_motion": "O 65%, Y 33%"}, {"frequency_cm-1": 260, "symmetry": "B2u", "allowed_in": "infrared", "gruneisen_parameter": 2.77, "slope_cm-1_per_GPa": 5.8, "kinetic_energy_and_motion": "O 80%, Y 19%; stretches Y–O"}, {"frequency_cm-1": 263, "symmetry": "Ag", "allowed_in": "Raman", "gruneisen_parameter": 0.71, "slope_cm-1_per_GPa": 1.5, "kinetic_energy_and_motion": "Y 54%, O 39%"}, {"frequency_cm-1": 270, "symmetry": "Au", "allowed_in": "neither Raman nor infrared", "gruneisen_parameter": 2.55, "slope_cm-1_per_GPa": 5.6, "kinetic_energy_and_motion": "O 87%; stretches Y–O"}, {"frequency_cm-1": 277, "symmetry": "B1u", "allowed_in": "infrared", "gruneisen_parameter": 1.65, "slope_cm-1_per_GPa": 3.7, "kinetic_energy_and_motion": "O 69%, Y 30%"}, {"frequency_cm-1": 277, "symmetry": "Au", "allowed_in": "neither Raman nor infrared", "gruneisen_parameter": 2.51, "slope_cm-1_per_GPa": 5.6, "kinetic_energy_and_motion": "O 88%; stretches Y–O"}, {"frequency_cm-1": 287, "symmetry": "B2u", "allowed_in": "infrared", "gruneisen_parameter": 2.26, "slope_cm-1_per_GPa": 5.2, "kinetic_energy_and_motion": "O 94%; stretches Y–O"}, {"frequency_cm-1": 288, "symmetry": "B1g", "allowed_in": "Raman", "gruneisen_parameter": 2.48, "slope_cm-1_per_GPa": 5.8, "kinetic_energy_and_motion": "O 92%; stretches Y–O"}, {"frequency_cm-1": 288, "symmetry": "B3u", "allowed_in": "infrared", "gruneisen_parameter": 1.52, "slope_cm-1_per_GPa": 3.6, "kinetic_energy_and_motion": "O 78%, Y 22%; stretches Y–O"}, {"frequency_cm-1": 292, "symmetry": "B1u", "allowed_in": "infrared", "gruneisen_parameter": 1.31, "slope_cm-1_per_GPa": 3.1, "kinetic_energy_and_motion": "O 72%, Y 27%; stretches Y–O"}, {"frequency_cm-1": 294, "symmetry": "B3g", "allowed_in": "Raman", "gruneisen_parameter": 2.5, "slope_cm-1_per_GPa": 5.9, "kinetic_energy_and_motion": "O 94%; stretches Y–O"}, {"frequency_cm-1": 304, "symmetry": "Ag", "allowed_in": "Raman", "gruneisen_parameter": 0.9, "slope_cm-1_per_GPa": 2.2, "kinetic_energy_and_motion": "Y 56%, O 39%"}, {"frequency_cm-1": 314, "symmetry": "B2g", "allowed_in": "Raman", "gruneisen_parameter": 1.68, "slope_cm-1_per_GPa": 4.3, "kinetic_energy_and_motion": "O 92%; stretches Y–O"}, {"frequency_cm-1": 317, "symmetry": "Ag", "allowed_in": "Raman", "gruneisen_parameter": 1.78, "slope_cm-1_per_GPa": 4.5, "kinetic_energy_and_motion": "O 96%; stretches Y–O"}, {"frequency_cm-1": 321, "symmetry": "B3g", "allowed_in": "Raman", "gruneisen_parameter": 1.65, "slope_cm-1_per_GPa": 4.3, "kinetic_energy_and_motion": "O 97%; stretches Y–O"}, {"frequency_cm-1": 324, "symmetry": "B1g", "allowed_in": "Raman", "gruneisen_parameter": 1.68, "slope_cm-1_per_GPa": 4.4, "kinetic_energy_and_motion": "O 98%; stretches Y–O"}, {"frequency_cm-1": 326, "symmetry": "Au", "allowed_in": "neither Raman nor infrared", "gruneisen_parameter": 1.99, "slope_cm-1_per_GPa": 5.2, "kinetic_energy_and_motion": "O 99%; stretches Y–O"}, {"frequency_cm-1": 328, "symmetry": "B2g", "allowed_in": "Raman", "gruneisen_parameter": 1.71, "slope_cm-1_per_GPa": 4.5, "kinetic_energy_and_motion": "O 91%; stretches Y–O"}, {"frequency_cm-1": 328, "symmetry": "B2u", "allowed_in": "infrared", "gruneisen_parameter": 2.02, "slope_cm-1_per_GPa": 5.4, "kinetic_energy_and_motion": "O 99%; stretches Y–O"}, {"frequency_cm-1": 332, "symmetry": "B3u", "allowed_in": "infrared", "gruneisen_parameter": 1.59, "slope_cm-1_per_GPa": 4.3, "kinetic_energy_and_motion": "O 87%; stretches Y–O"}, {"frequency_cm-1": 358, "symmetry": "Ag", "allowed_in": "Raman", "gruneisen_parameter": 1.5, "slope_cm-1_per_GPa": 4.3, "kinetic_energy_and_motion": "O 94%; stretches Y–O"}, {"frequency_cm-1": 359, "symmetry": "B3g", "allowed_in": "Raman", "gruneisen_parameter": 1.53, "slope_cm-1_per_GPa": 4.4, "kinetic_energy_and_motion": "O 99%; stretches Y–O"}, {"frequency_cm-1": 360, "symmetry": "B1g", "allowed_in": "Raman", "gruneisen_parameter": 1.54, "slope_cm-1_per_GPa": 4.5, "kinetic_energy_and_motion": "O 99%; stretches Y–O"}, {"frequency_cm-1": 360, "symmetry": "B1u", "allowed_in": "infrared", "gruneisen_parameter": 1.53, "slope_cm-1_per_GPa": 4.5, "kinetic_energy_and_motion": "O 89%; stretches Y–O"}, {"frequency_cm-1": 371, "symmetry": "B2u", "allowed_in": "infrared", "gruneisen_parameter": 1.61, "slope_cm-1_per_GPa": 4.8, "kinetic_energy_and_motion": "O 97%; stretches Y–O"}, {"frequency_cm-1": 372, "symmetry": "Au", "allowed_in": "neither Raman nor infrared", "gruneisen_parameter": 1.61, "slope_cm-1_per_GPa": 4.9, "kinetic_energy_and_motion": "O 97%; stretches Y–O"}, {"frequency_cm-1": 373, "symmetry": "B1u", "allowed_in": "infrared", "gruneisen_parameter": 1.62, "slope_cm-1_per_GPa": 4.9, "kinetic_energy_and_motion": "O 96%; stretches Y–O"}, {"frequency_cm-1": 375, "symmetry": "B3g", "allowed_in": "Raman", "gruneisen_parameter": 1.55, "slope_cm-1_per_GPa": 4.7, "kinetic_energy_and_motion": "O 97%; stretches Y–O"}, {"frequency_cm-1": 375, "symmetry": "B1g", "allowed_in": "Raman", "gruneisen_parameter": 1.54, "slope_cm-1_per_GPa": 4.7, "kinetic_energy_and_motion": "O 97%; stretches Y–O"}, {"frequency_cm-1": 383, "symmetry": "B2g", "allowed_in": "Raman", "gruneisen_parameter": 0.58, "slope_cm-1_per_GPa": 1.8, "kinetic_energy_and_motion": "O 89%"}, {"frequency_cm-1": 398, "symmetry": "Ag", "allowed_in": "Raman", "gruneisen_parameter": 1.18, "slope_cm-1_per_GPa": 3.8, "kinetic_energy_and_motion": "O 96%; stretches Y–O"}, {"frequency_cm-1": 409, "symmetry": "B3u", "allowed_in": "infrared", "gruneisen_parameter": 1.76, "slope_cm-1_per_GPa": 5.8, "kinetic_energy_and_motion": "O 97%; stretches Y–O"}, {"frequency_cm-1": 420, "symmetry": "Ag", "allowed_in": "Raman", "gruneisen_parameter": 1.09, "slope_cm-1_per_GPa": 3.7, "kinetic_energy_and_motion": "O 99%; stretches Y–O"}, {"frequency_cm-1": 421, "symmetry": "B2g", "allowed_in": "Raman", "gruneisen_parameter": 0.97, "slope_cm-1_per_GPa": 3.3, "kinetic_energy_and_motion": "O 98%; stretches Y–O"}, {"frequency_cm-1": 463, "symmetry": "B3u", "allowed_in": "infrared", "gruneisen_parameter": 0.86, "slope_cm-1_per_GPa": 3.2, "kinetic_energy_and_motion": "O 89%; stretches Y–O"}, {"frequency_cm-1": 475, "symmetry": "Ag", "allowed_in": "Raman", "gruneisen_parameter": 1.04, "slope_cm-1_per_GPa": 4.0, "kinetic_energy_and_motion": "O 99%; stretches Y–O"}, {"frequency_cm-1": 476, "symmetry": "B1u", "allowed_in": "infrared", "gruneisen_parameter": 0.9, "slope_cm-1_per_GPa": 3.5, "kinetic_energy_and_motion": "O 89%"}, {"frequency_cm-1": 479, "symmetry": "B2g", "allowed_in": "Raman", "gruneisen_parameter": 1.03, "slope_cm-1_per_GPa": 4.0, "kinetic_energy_and_motion": "O 90%"}, {"frequency_cm-1": 534, "symmetry": "B1u", "allowed_in": "infrared", "gruneisen_parameter": 1.03, "slope_cm-1_per_GPa": 4.5, "kinetic_energy_and_motion": "O 95%; stretches Y–O"}, {"frequency_cm-1": 538, "symmetry": "B2g", "allowed_in": "Raman", "gruneisen_parameter": 1.24, "slope_cm-1_per_GPa": 5.4, "kinetic_energy_and_motion": "O 95%; stretches Y–O"}, {"frequency_cm-1": 544, "symmetry": "B3u", "allowed_in": "infrared", "gruneisen_parameter": 0.93, "slope_cm-1_per_GPa": 4.1, "kinetic_energy_and_motion": "O 89%; stretches Y–O"}, {"frequency_cm-1": 561, "symmetry": "B3u", "allowed_in": "infrared", "gruneisen_parameter": 1.05, "slope_cm-1_per_GPa": 4.8, "kinetic_energy_and_motion": "O 97%; stretches Y–O"}, {"frequency_cm-1": 570, "symmetry": "B1u", "allowed_in": "infrared", "gruneisen_parameter": 1.03, "slope_cm-1_per_GPa": 4.7, "kinetic_energy_and_motion": "O 93%; stretches Y–O"}, {"frequency_cm-1": 571, "symmetry": "B2g", "allowed_in": "Raman", "gruneisen_parameter": 1.16, "slope_cm-1_per_GPa": 5.4, "kinetic_energy_and_motion": "O 94%; stretches Y–O"}, {"frequency_cm-1": 573, "symmetry": "Ag", "allowed_in": "Raman", "gruneisen_parameter": 1.18, "slope_cm-1_per_GPa": 5.5, "kinetic_energy_and_motion": "O 96%; stretches Y–O"}], "bulk_modulus_GPa": 123, "percent_change_of_axes_for_1_percent_of_volume": {"a": 0.41, "b": 0.26, "c": 0.33}}, "structure": {"cell": {"a": 10.412, "b": 3.455, "c": 12.127}, "sites": [["Ba", "4c", 0.2468, 0.25, 0.1491], ["Y", "4c", 0.0735, 0.25, 0.3889], ["Y", "4c", 0.078, 0.25, 0.8911], ["O", "4c", 0.0709, 0.25, 0.5742], ["O", "4c", 0.2906, 0.25, 0.8405], ["O", "4c", 0.384, 0.25, 0.5183], ["O", "4c", 0.4813, 0.25, 0.283]], "relaxed_in": "r²SCAN", "starting_structure": "a calculated one from the Materials Project"}, "ground_state": {"method": "r²SCAN", "program": "dft", "energy_above_hull_meV_per_atom": 0, "magnetic_order": "none"}, "notes_on_the_results": {"notes": ["A separate calculation of its harmonic spectrum, by frozen waves, found no imaginary mode at its own wavevectors.", "The remaining notes are on the crystal's structure and ground state.", "Learned potentials relaxed some other structures of this formula and put them higher, and DFT didn't calculate them, so one may still be lower."]}, "run_times": {"this_property": ["r²SCAN relaxation in a fixed cell, 6 runs (28 atoms, 108 k-points): from 14 s (1 step) to 24 s (4 steps) on 16 vCPUs (AMD EPYC), summing to 1.9 min.", "r²SCAN DFPT Γ-point phonons with their ground state, 3 runs (28 atoms, 24 k-points): 54 to 59 s each on 16 vCPUs (AMD EPYC), summing to 2.8 min.", "Together these used 76 vCPU-minutes."]}}